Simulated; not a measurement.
{"formula": "PtSi3As2", "space_group": "P1", "property": "point defect", "of": {"defect": "S on As's site", "site": ["As", "1a", 0.9402, 0.5613, 0.5942]}, "method": {"name": "r²SCAN supercell at one k-point, searched from several starting structures in PBEsol, corrected for its size, and set against HSE06's band edges", "program": "VASP 6.6.1, with our DFT code for the band edges and the permittivity, and pydefect 0.10.1 for the correction"}, "notes": ["Only the nearest neighbours are listed, so longer bonds may be left out."], "caution": "Some of these results are doubtful; see the notes after them.", "structure": {"cell": {"a": 4.981, "b": 5.672, "c": 8.334, "alpha": 91.86, "beta": 93.25, "gamma": 108.06}, "sites": [["Pt", "1a", 0, 0, 0], ["Pt", "1a", 0.1417, 0.277, 0.428], ["Si", "1a", 0.1945, 0.7468, 0.8361], ["Si", "1a", 0.3239, 0.0518, 0.2341], ["Si", "1a", 0.4845, 0.312, 0.6563], ["Si", "1a", 0.7251, 0.6182, 0.102], ["Si", "1a", 0.8125, 0.2491, 0.1872], ["Si", "1a", 0.8188, 0.9044, 0.5021], ["As", "1a", 0.3373, 0.4081, 0.9124], ["As", "1a", 0.4394, 0.6853, 0.3144], ["As", "1a", 0.6402, 0.9866, 0.7515], ["As", "1a", 0.9402, 0.5613, 0.5942]], "relaxed_in": "r²SCAN", "starting_structure": "a calculated one from the Alexandria database"}, "values": {"host_band_gap_eV": 0.76, "stable_charges": [1, 0], "further_charges_may_be_stable": true, "transition_levels": [{"charges": "+1/0", "above_valence_band_eV": 0.75, "below_conduction_band_eV": 0.01, "kind": "shallow donor"}], "formation_energy_with_fermi_level_at_valence_band_top_eV": {"+1": 0.28, "0": 1.03}, "formation_energy_with_fermi_level_in_mid_gap_eV": 0.66, "growth_for_these_energies": {"favours_the_defect": "most", "chemical_potentials_from_elements_at_0_K_eV": {"S": -1.14, "As": -0.3}, "in_equilibrium_with": ["elemental Si", "solid PtSi from the Materials Project", "solid SiS₂ from the Materials Project"]}}, "ground_state": {"method": "r²SCAN", "program": "our DFT code", "energy_above_hull_meV_per_atom": 0, "magnetic_order": "none"}, "notes_on_the_results": {"notes": ["Charges from +1 to −1 were calculated, in a supercell of 48 atoms whose images lie 10.0 Å apart. There, at one mean-value k-point, away from Γ, VASP relaxed twelve defect structures with PBEsol, and then, with r²SCAN, the best at each charge that the defect held. A relaxation stops, often at its first step in the second functional, once it is predicted to gain under 4 meV more in the first or 8 meV in the second, and that gain is counted. One that runs out of steps may have up to 50 meV left. The size correction (after Kumagai and Oba) uses a static permittivity of 19 to 22 by axis. Of three sites it is on the one that is lowest at a charge of +1, by 0.11 and 0.17 eV in PBEsol. Its other charges were started only there, and on another site its levels may differ. Of the four sites that As has, only three were calculated.", "Aligned by the mean electrostatic potential, HSE06's valence-band top lies 0.18 eV below r²SCAN's, and its conduction-band bottom 0.07 eV above r²SCAN's, whose gap is 0.51 eV with the supercell's settings. These values leave out spin–orbit coupling, which hardly changes the ground state's gap. Unless it is said below, a deep level stays put while those edges move, so its depth changes by that edge's shift.", "The level (+1/0) is shallow: no deeper state of its electron was found by a search that began in PBEsol, and a hydrogen-like model with a calculated band mass of 0.24 free-electron masses binds it by under 0.01 eV.", "At a charge of +1, it has 3 Si at 2.28 to 2.31 Å and 1 Pt at 2.68 Å, where As had 3 Si at 2.36 Å and 1 Pt at 2.56 Å.", "This method can miss carriers that trap themselves on low-spin Co in its oxides, so it may miss one on Pt here, and a shallow level may in truth be deep. At a charge of −1 the extra electrons spread widely from each of the search's usual starting structures that settled in PBEsol, whose conduction band lies too low. So four distorted starting structures were relaxed again at a k-point where that band lies 0.28 eV higher. None gave a settled structure with those electrons localised in the gap. A DX centre isn't ruled out.", "The remaining notes are on the crystal's structure and ground state.", "At its size, the gap in r²SCAN is typically 20 to 40% too narrow, by our tests, and can be under half the real one."], "on_the_method": {"known_error": "Twenty donors' levels were 0.15 eV from measured ones on average, but the seven deeper than 0.1 eV were 0.4 off and the worst 1.4; formation energies were 0.5 eV off for Schottky and Frenkel pairs, nearly all in halides, and a like calculation of neutral oxygen vacancies was 0.8 eV off."}}, "run_times": {"this_property": ["Our DFT code, r²SCAN single point (12 atoms, 48 k-points): 9 s on 4 vCPUs (AMD EPYC).", "Our DFT code, HSE06 single point with band energies (12 atoms, 80 k-points, bands at 9 k-points): 7.0 min on 16 vCPUs (Intel Xeon).", "Our DFT code, r²SCAN single point with band energies (12 atoms, 90 k-points, bands at 4 k-points): 41 s on 4 vCPUs (Intel Xeon).", "Our DFT code, r²SCAN DFPT Γ-point phonons, permittivity and Born charges with their ground state (12 atoms, 120 k-points, further k-points of its own for the field's response): 4.0 min on 16 vCPUs (AMD EPYC).", "pydefect, finite-size charge corrections, 11 runs: 2 s each on 4 vCPUs (AMD EPYC), summing to 22 s.", "Its runs, timed or not, include those on the perfect crystal, and any on an element, but not those behind its hull of competing phases."]}}